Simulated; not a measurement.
{"formula": "Y6InP2S3", "space_group": "C2/m", "property": "relaxed structure and formation energy", "method": {"name": "r²SCAN", "program": "dft", "known_error": "On compounds other than oxides and halides in our tests, it missed measured formation enthalpies by 0.06 eV per atom and volumes by 1.6% on average. Its competing phases and elements may have used any of our builds. Put on one zero, their energies agreed within 0.13 meV per atom in nine of ten, but about one magnetic run in fifty ended in another state."}, "notes": ["A learned potential took the relaxation's first steps, and DFT finished it. No distortion of lower symmetry was looked for, except any that an order of spins or orbitals brings, so the crystal may be unstable against one.", "The hull is built from a list of measured and predicted phases of these elements, in the same method. Most of those were relaxed by a learned potential and then loosely by DFT, which in a few left the potential's cell as it was.", "In our tests the cohesive energies of 22 transition metals missed by 0.4 eV per atom on average, and a compound carries its elements' errors in proportion.", "The states at the Fermi level are averaged over about 0.1 eV.", "A label such as Y1 counts that element's sites, in the structure's order.", "Our list of phases has no other structure of this formula, so none was compared."], "structure": {"cell": {"a": 17.638, "b": 3.969, "c": 8.177, "beta": 103.17}, "sites": [["Y", "4i", 0.1702, 0, 0.5778], ["Y", "4i", 0.1711, 0, 0.0936], ["Y", "4i", 0.4982, 0, 0.7318], ["In", "2a", 0, 0, 0], ["P", "4i", 0.332, 0, 0.6634], ["S", "2c", 0, 0, 0.5], ["S", "4i", 0.3318, 0, 0.1692]], "relaxed_in": "r²SCAN", "before_relaxation": {"source": "a calculated one from the Alexandria database", "space_group": "C2/m", "cell": {"a": 17.629, "b": 3.981, "c": 8.182, "beta": 103.31}, "sites": [["Y", "4i", 0.1704, 0, 0.5772], ["Y", "4i", 0.1726, 0, 0.0945], ["Y", "4i", 0.4984, 0, 0.7297], ["In", "2a", 0, 0, 0], ["P", "4i", 0.3324, 0, 0.6645], ["S", "2c", 0, 0, 0.5], ["S", "4i", 0.3326, 0, 0.1692]]}}, "values": {"formation_energy_eV_per_atom": -1.835, "energy_above_hull_meV_per_atom": 81, "cohesive_energy_eV_per_atom": 5.4, "band_gap_eV": 0.0, "states_at_fermi_level_per_eV_per_atom": 0.29, "unenhanced_sommerfeld_coefficient_mJ_per_K2_per_mol_of_atoms": 0.68, "density_g_per_cm3": 4.8, "volume_Å3_per_atom": 23.23, "magnetic_order": "none", "dimensions_of_bonding": 3, "is_polar": false, "nearest_neighbours_Å": {"Y–S": 2.75, "Y–P": 2.78, "Y–In": 2.94}, "neighbours": {"Y1": "3 P (1 at 2.78 and 2 at 2.79 Å) and 3 S (2 at 2.87 and 1 at 2.92 Å) [YP₃S₃ octahedron]", "Y2": "3 S (1 at 2.76 and 2 at 2.92 Å), 2 P at 2.82 Å and 1 In at 2.94 Å", "Y3": "3 S (2 at 2.75 and 1 at 2.92 Å), 1 P at 2.86 Å and 2 In at 2.95 Å [YS₃P, with angles of 91, 92 and 175°]", "In": "6 Y (2 at 2.94 and 4 at 2.95 Å) [octahedron, angles 84 to 96°]", "P": "6 Y at 2.78 to 2.86 Å", "S1": "6 Y (4 at 2.75 and 2 at 2.92 Å)", "S2": "6 Y (1 at 2.76, 2 at 2.87 and 3 at 2.92 Å)"}, "shortest_distances_of_other_pairs_Å": {"Y–Y": 3.81, "In–In": 3.97}, "lowest_mixture_of_other_formulas": [{"formula": "Y3PS2", "space_group": "Immm", "share_of_atoms": 0.409, "formation_energy_eV_per_atom": -2.194, "structure_is_from": "Alexandria"}, {"formula": "Y2PS", "space_group": "R-3m", "share_of_atoms": 0.394, "formation_energy_eV_per_atom": -2.142, "structure_is_from": "the Materials Project"}, {"formula": "Y5In3S", "space_group": "P6_3/mcm", "share_of_atoms": 0.136, "formation_energy_eV_per_atom": -0.999, "structure_is_by_analogy": true}, {"formula": "Y3In5", "space_group": "Pnma", "share_of_atoms": 0.061, "formation_energy_eV_per_atom": -0.621, "structure_is_from": "the Materials Project"}], "energy_above_that_mixture_meV_per_atom": 81}, "notes_on_the_results": {"notes": ["Through its 3 P and 3 S, Y1 shares edges with 12 Y, and corners with 6 Y (Y–P/S–Y 177 to 180°). Through its 2 P and 3 S, Y2 shares edges with 8 Y, and corners with 9 Y (Y–P/S–Y 93 to 178°). Through its 1 P and 3 S, Y3 shares edges with 5 Y, and corners with 10 Y (Y–S/P–Y 92 to 180°). That count leaves out In.", "The formation energy is relative to hcp Y (ferromagnetic in r²SCAN, unlike the real metal; the moments lower that metal by about 40 meV per Y atom), tetragonal In, black P (measured enthalpies usually start from red P or else from white P, which lies higher) and orthorhombic S₈.", "No lower state came from starting with parallel spins."]}, "run_times": {"relaxation_and_ground_state": ["The learned potential PET-MAD, first guess at the structure, which DFT may not use (12 atoms): 10 s on 4 vCPUs (AMD EPYC).", "r²SCAN single point, 2 runs (12 atoms): 8 s (36 k-points, spin-polarised) and 8 s (135 k-points, light settings) on 4 vCPUs (AMD EPYC).", "r²SCAN single point, 3 runs (12 atoms): from 9 s (135 k-points, spin-polarised, light settings) to 12 s (405 k-points) on 16 vCPUs (AMD EPYC), summing to 30 s.", "r²SCAN relaxation (12 atoms, 160 k-points, 7 steps): 16 s on 16 vCPUs (AMD EPYC).", "r²SCAN single point with band energies (12 atoms, 160 k-points, bands at 239 k-points): 20 s on 16 vCPUs (AMD EPYC).", "Together these used 19 vCPU-minutes."]}}